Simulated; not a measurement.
{"formula": "RbBiHgF6", "space_group": "P312", "property": "refractive index and optical absorption", "method": {"name": "r²SCAN by independent particles, moved to HSE06's gap, without excitons, local fields, phonons or spin–orbit coupling", "program": "dft", "known_error": "In our tests on 54 crystals with direct gaps over 1.2 eV, it missed the refractive index measured below the gap by 3% on average, while Abbe numbers were about a quarter too high, and absorption near the edge was often only half the measured."}, "notes": ["If p, d or f levels of Bi and Hg form a band edge, spin–orbit coupling mixes them, which can brighten a weak or forbidden transition, though not one that parity forbids, and can shrink the spread between polarisations.", "The onsets share the error of HSE06's gap. In our tests on 56 compounds of Tl, Pb or Bi, HSE06 without spin–orbit coupling missed the measured gap by 0.5 eV on average, and was usually too wide.", "Coordinates of k are in the reciprocal axes of the conventional cell.", "The remaining notes are on the crystal's structure and ground state.", "Without spin–orbit coupling, the gap in r²SCAN of a compound of Pb, Bi or Po can be far wider than the real one, as it is in PbTe and Bi₂Te₃.", "With spin–orbit coupling a gap in r²SCAN is usually too narrow, so it needn't be nearer the real one than the gap without."], "caution": "Some of these results are doubtful; see the notes after them.", "values": {"refractive_index_at_long_wavelengths": 1.56, "electronic_permittivity": 2.43, "refractive_index_at_589_nm": 1.58, "refractive_index_at_589_nm_by_polarisation": {"across c": 1.61, "along c": 1.53}, "birefringence_at_long_wavelengths": 0.064, "birefringence_at_589_nm": 0.072, "abbe_number": 34, "onset_of_direct_absorption_at_1_per_μm_eV": 4.97, "onset_above_band_gap_eV": 0.03, "onset_of_direct_absorption_at_10_per_μm_eV": 4.97, "direct_absorption_at_589_nm_per_μm": 0, "efficiency_of_an_ideal_solar_cell_0.5_μm_thick_by_direct_absorption_percent": 0.0}, "structure": {"cell": {"a": 6.251, "c": 5.611}, "sites": [["Rb", "1a", 0, 0, 0], ["Bi", "1d", "1/3", "2/3", 0.5], ["Hg", "1f", "2/3", "1/3", 0.5], ["F", "6l", 0.0061, 0.376, 0.7088]], "relaxed_in": "r²SCAN", "starting_structure": "a calculated one from the Alexandria database"}, "ground_state": {"method": "r²SCAN", "program": "dft", "energy_above_hull_meV_per_atom": 79, "magnetic_order": "none"}, "notes_on_the_results": {"notes": ["Every transition is moved up by 1.11 eV, which makes the least direct gap 4.97 eV, as in HSE06. The band gap in HSE06 is 4.94 eV, and without phonons nothing is absorbed between the two.", "The transition across r²SCAN's least direct gap, at a point near k = (0.35, 0.3, 0.04), is weak: its Kane energy 2|p|²/m is 0.65 eV, as a mean over polarisations (0.97 across c and 0.00 along c). The first transition at that point whose mean Kane energy is 1 eV or more lies 2.24 eV higher. But absorption is strong just above that gap, so the transition across the least direct gap doesn't describe the edge.", "Some polarisation reaches 1 per μm at 4.97 eV, and at 5.14 eV all of them do, a spread of 0.16 eV. By axis, it is first reached at 4.97 eV across c and 5.14 eV along c.", "Up to 12 eV, the mean ε₂, smoothed by 0.1 eV, has 6 peaks, of which the lowest in energy and the most prominent are 2.2 at 5.1 eV, 2.8 at 7.2 eV, 3.3 at 8.0 eV and 2.2 at 10.2 eV.", "Spin–orbit coupling, which is left out, narrows the least direct gap by 0.24 eV, and may move the onsets by as much."]}, "run_times": {"this_property": ["HSE06 single point with band energies (9 atoms, 36 k-points, bands at 5 k-points): 32 s on 16 vCPUs (Intel Xeon).", "r²SCAN single point with independent-particle optics (9 atoms, 96 k-points, 80 bands, k·p interpolation between the k-points): 59 s on 4 vCPUs (Intel Xeon).", "r²SCAN single point with independent-particle optics (9 atoms, 96 k-points, 1 k-point for the optics, 20 empty bands): 17 s on 4 vCPUs (Intel Xeon).", "Together these used 14 vCPU-minutes."]}}